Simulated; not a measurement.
{"formula": "CaHg(SO4)2", "space_group": "P-3m1", "property": "spin–orbit splittings at the band edges", "method": {"name": "r²SCAN with spin–orbit coupling", "program": "dft", "known_error": "In our tests on 11 semiconductors with no atom heavier than tellurium, r²SCAN's split-off energies were typically 5% under the measured ones (in Carrier and Wei, arXiv:cond-mat/0403409), while its gaps are usually too narrow, and its spin splittings have had only one test against measurement (Sakano et al., arXiv:1205.3005)."}, "notes": ["The bands, and so the gap, were made self-consistent with spin–orbit coupling, with no atom moved.", "The crystal has an inversion, which with time reversal keeps every level twofold, so no band's spins are split.", "The remaining notes are on the crystal's structure and ground state.", "The gap in r²SCAN is typically 20 to 30% too narrow, by our tests."], "structure": {"cell": {"a": 5.192, "c": 7.222}, "sites": [["Ca", "1a", 0, 0, 0], ["Hg", "1b", 0, 0, 0.5], ["S", "2d", "1/3", "2/3", 0.1958], ["O", "2d", "1/3", "2/3", 0.9932], ["O", "6i", 0.1769, 0.8231, 0.262]], "relaxed_in": "r²SCAN", "starting_structure": "a calculated one from the Alexandria database"}, "values": {"r²SCAN_gap_without_the_coupling_eV": 2.96, "r²SCAN_gap_with_the_coupling_eV": 2.93, "valence_top_at": "A", "conduction_bottom_at": "Γ", "valence_spin_splitting_meV": 0, "valence_spin_splitting_coefficient_α_eV_Å": 0, "conduction_spin_splitting_meV": 0, "conduction_spin_splitting_coefficient_α_eV_Å": 0}, "ground_state": {"method": "r²SCAN", "program": "dft", "energy_above_hull_meV_per_atom": 81, "magnetic_order": "none"}, "notes_on_the_results": {"notes": ["Without the coupling, the valence edge at A has three levels within 122 meV. With it, the second pair of levels there lies 25 meV lower than the first, and the third 154 meV lower. The closest fit to one threefold level has a split-off energy of 64 meV. That doesn't count as a value, since without the coupling another level lies only 12 meV beyond them, and may be among those pairs.", "Without the coupling, the conduction edge isn't a threefold level that lies clear of the other bands, so it gets no split-off energy."]}, "run_times": {"this_property": ["r²SCAN+SOC single point with band energies (12 atoms, 72 k-points, with a search for the band edges over many further k-points): 7 s on 16 vCPUs (Intel Xeon)."]}}